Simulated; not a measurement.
{"formula": "Zr4Cu3Ga", "space_group": "Pmm2", "property": "magnetic ground state among collinear orders", "method": {"name": "r²SCAN", "program": "dft", "known_error": "On metals with no moment on V to Ni or in an f shell in our tests, it told rightly whether a magnet has a net moment or is an antiferromagnet in 4 of 7, gave moments to 7 of 18 that have no magnetic order, and made weak magnets' moments several times too large. Its competing phases and elements may have used any of our builds. Put on one zero, their energies agreed within 0.13 meV per atom in nine of ten, but about one magnetic run in fifty ended in another state."}, "notes": ["The moments are spins alone, and a site's is that within a sphere whose radius is about 0.4 of its atom's shortest bond.", "A label such as Zr2 counts that element's sites, in the structure's order.", "The polarisation is averaged over about 0.1 eV."], "caution": "Some of these results are doubtful; see the notes after them.", "values": {"magnetic_order": "ferromagnetic", "kind_of_order_is_decided_in_this_method": false, "net_moment_μB_per_formula_unit": 0.43, "magnetisation_T": 0.035, "site_moments_μB": {"Zr2": 0.11, "Zr3": 0.13}, "spin_polarisation_at_fermi_level_percent": 1, "list_of_orders": [{"order": "parallel spins", "energy_meV_per_magnetic_atom": 0}, {"order": "no moments", "energy_meV_per_magnetic_atom": 1.9}]}, "structure": {"cell": {"a": 3.358, "b": 4.088, "c": 10.439}, "sites": [["Zr", "1a", 0, 0, 0], ["Zr", "1b", 0, 0.5, 0.315], ["Zr", "1c", 0.5, 0, 0.5085], ["Zr", "1d", 0.5, 0.5, 0.8045], ["Cu", "1a", 0, 0, 0.7268], ["Cu", "1b", 0, 0.5, 0.5864], ["Cu", "1c", 0.5, 0, 0.2293], ["Ga", "1d", 0.5, 0.5, 0.086]], "relaxed_in": "r²SCAN", "starting_structure": "a calculated one from the Alexandria database"}, "ground_state": {"method": "r²SCAN", "program": "dft", "energy_above_hull_meV_per_atom": 55}, "notes_on_the_results": {"notes": ["By their coarse meshes of k-points, the list's energies can be several meV off.", "The magnetic order is undecided, since the lowest states are too close to rank with confidence. One of them has no moments, and the values are for another. DFT often gives a metal weak moments that the real one lacks, so this one's may not be real.", "This is the lowest state found from nine collinear starts. The list's distances and energies, per magnetic atom, are from rougher runs with fewer k-points, on the structure relaxed from parallel spins. With the full k-points, and relaxed only where that promised a gain, the best other state lies 2.7 meV per magnetic atom higher. The atoms that count as magnetic here are half of the Zr."]}}